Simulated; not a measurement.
{"formula": "ZnMnWO6", "space_group": "P4_2nm", "property": "electronic permittivity and Born charges", "method": {"name": "HSE06 perturbation theory, with the ions held, on the structure from r²SCAN+U (U = 1.7 eV on Mn and 3 eV on W), in its magnetic order", "program": "dft", "known_error": "In our tests of HSE06 on 15 magnetic insulators, beside four in which it gave no value or didn't finish, the electronic permittivity was typically 6% from the measured one, and no crystal's mean error was much over 10%, except in two compounds of Eu, whose values were 20 and 51% too high."}, "notes": ["The indices and the reflectance, at normal incidence, hold well below the gap and above the vibrations, and the polarisability is by Clausius and Mossotti's relation. A single permittivity is a mean over directions, and the single index and the reflectance follow from the mean electronic permittivity. The principal indices are listed lowest first, and the birefringence is their spread.", "Tensors have x along a and y in the plane of a and b, and a Born tensor is that of the atom at its site's listed position, with a row for each direction of the field. An element's sites are numbered in the structure's order.", "The structure's stability wasn't tested in HSE06.", "The values leave out spin–orbit coupling.", "The remaining notes are on the crystal's structure and ground state.", "In our tests on oxides, the gap in r²SCAN with a U missed measured ones by 0.5 eV on average, and was about as often too wide as too narrow.", "r²SCAN+U can choose the wrong magnetic order, or give one to a crystal that really has none."], "structure": {"cell": {"a": 4.592, "c": 8.86}, "sites": [["Zn", "2a", 0, 0, 0], ["Mn", "2a", 0, 0, 0.3295], ["W", "2a", 0, 0, 0.6675], ["O", "4c", 0.1846, 0.1846, 0.4955], ["O", "4c", 0.2036, 0.2036, 0.1749], ["O", "4c", 0.2096, 0.2096, 0.8156]], "relaxed_in": "r²SCAN+U (U = 1.7 eV on Mn and 3 eV on W)", "starting_structure": "a calculated one from the Alexandria database"}, "values": {"electronic_permittivity": 6.43, "refractive_index": 2.54, "principal_refractive_indices": [2.502, 2.502, 2.602], "birefringence": 0.1, "reflectance_below_the_gap": 0.189, "electronic_polarisability_Å3_per_formula_unit": 14.4, "electronic_permittivity_tensor": [[6.26, 0, 0], [0, 6.26, 0], [0, 0, 6.77]], "born_charges_e": [{"site": "Zn", "mean": 2.69, "tensor": [[2.61, -0.36, 0], [-0.36, 2.61, 0], [0, 0, 2.85]]}, {"site": "Mn", "mean": 5.39, "tensor": [[5.23, -0.99, 0], [-0.99, 5.23, 0], [0, 0, 5.72]]}, {"site": "W", "mean": 8.7, "tensor": [[8.44, -1.3, 0], [-1.3, 8.44, 0], [0, 0, 9.21]]}, {"site": "O1", "mean": -2.54, "tensor": [[-1.76, -0.64, 0.08], [-0.64, -1.76, 0.08], [0.24, 0.24, -4.1]]}, {"site": "O2", "mean": -2.94, "tensor": [[-3.3, -2.08, 0.57], [-2.08, -3.3, 0.57], [0.88, 0.88, -2.21]]}, {"site": "O3", "mean": -2.91, "tensor": [[-3.09, -1.92, -1.44], [-1.92, -3.09, -1.44], [-0.89, -0.89, -2.57]]}]}, "ground_state": {"method": "r²SCAN+U", "program": "dft", "energy_above_hull_meV_per_atom": 59, "magnetic_order": "antiferromagnetic"}, "run_times": {"this_property": ["HSE06 single point (36 atoms, 16 k-points, spin-polarised): 98 s on 16 vCPUs (Intel Xeon).", "HSE06 DFPT permittivity and Born charges with their ground state (36 atoms, 16 k-points, further k-points of its own for the field's response, spin-polarised): 6.7 min on 32 vCPUs (Intel Xeon).", "Together these used 4.0 vCPU-hours."]}}